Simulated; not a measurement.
{"material": "amorphous Na₂Si₂O₅", "defect": "Ce in place of Si", "method": "These results are calculated by density functional theory, in the hybrid HSE06 unless a key names another functional. The film is modelled by 6 periodic cells, with no surface, which were chosen from 8 for a low energy, a wide gap and few dangling bonds. First the learned potential PET-MAD-S 1.6 quenched them from the melt at about 70 K/ps, with springs to keep hot anions from pairing. r²SCAN then aged each by keeping whichever of over 100 local disturbances lowered it, and r²SCAN+rVV10 relaxed it to zero stress. Plain r²SCAN then relaxed its atoms once more. Each site is a random Si atom of a cell. The film only relaxes about the defect, and isn't melted or annealed with it, so an impurity that was there during growth may be bonded otherwise. Our plane-wave PAW DFT code relaxed each charge at fixed volume and spin, first in r²SCAN (500 eV) from distorted starts and from the neighbouring charges' structures, and then in HSE06 (450 eV) from the best of those, at the k-point (¼, ¼, ¼), with Γ too for the band edges. Spin–orbit coupling and zero-point motion are left out. Charged cells have Kumagai and Oba's correction, and vertical levels that of Gake et al., both in our own code, with the film's dielectric constants from perturbation theory in r²SCAN, at Γ in one to three of its cells.", "known_error": "In our tests, mostly on vacancies, H and main-group guests in oxides and nitrides, a site's thermodynamic level in HSE06 moved by 0.05 eV in VASP at the same structures (root mean square), by 0.2 in a cell four times as large, and by 0.2 with 60% more starts, which moved a mean of six sites by 0.1. Most hardly moved, and a few by 1 eV or more. Those starts moved HSE06's vertical levels by 0.4 eV, and formation energies in both HSE06 and r²SCAN by 0.2, apart from two sites in Si₃N₄. Where we compared them, HSE06's gaps of such cells lay from about 1.5 eV under measured ones (SiO₂ and AlN) to about 1 over (Nb₂O₅), so whether a level near an edge is in a real film's gap isn't settled.", "check_against_measurements": "In HSE06, eleven vertical levels in amorphous oxides were 0.9 eV from measured absorption, photoemission and detrapping energies (root mean square), which misses our bar of 0.6, though an absorption also has the attraction that these leave out. The error in a change was 1.2 eV, against 2.1 for predicting none. HSE06's thermodynamic levels in two silicate glasses failed against redox potentials in melts: under 80% of pairs were in order, and changes were worse than predicting none. A melt compensates each charge and these cells don't, and the errors follow the defect's charge, by about 1 eV for each unit.", "warnings": ["Some of these results are doubtful; see the notes after them."], "definitions": "A level is the Fermi level at which two relaxed charges are equal in energy, whatever barrier lies between them. A vertical level keeps the atoms of its first charge, and has no attraction between electron and hole. Each method's edges are its own highest filled and lowest empty levels of the same cell with nothing added. They can be tail states, and they and the film's own traps can lie on the miscoordinated atoms that a fast quench leaves. U is the level at which a charge gains an electron less that at which it loses one. It is given only at sites where every carrier is on or beside the defect, and the spin on the Ce changes in both steps with no bond between anions made or broken, so its mean needn't be the difference of the mean levels. A carrier counts as spread if under about half of it lies in a sphere of 15 atoms' volume. So small a cell can't hold a shallow, hydrogen-like state. A state with no unpaired electron is spin-restricted. Each method has its own state of each charge, which is the lowest that it found, except that one with a spread carrier has to be 0.7 eV lower to count, and one with a carrier trapped elsewhere 0.5 eV. Charges that weren't tried can be lower, as the film itself can trap further carriers. A bond is any contact within 0.45 Å of the covalent radii's sum that no third atom bridges at over 80°. Formation energies have the Fermi level at the method's own valence edge, and exchange atoms with fcc Ce and Si. They leave out what the glass itself gained, where undoing the defect shows a gain. If the Ce held all the change, its formal valence would be the charge plus 4. An atom's spin or share is that in its Voronoi cell.", "charges_tried": ["+1", "0", "−1"], "site": "6 of 6", "place_angstrom": [10.19, 6.98, 2.23], "bonds_of_the_Si_that_was_there_in_r2scan": "O at 1.57, O at 1.63, O at 1.66, O at 1.66 Å", "the_host_cells_atoms_by_number_of_bonds_in_r2scan": {"Na": {"4": 10, "5": 6, "6": 4, "7": 4}, "O": {"2": 9, "3": 25, "4": 18, "5": 8}, "Si": {"4": 23, "5": 1}}, "structure_before_relaxing_made_from_the_r2scan_host": {"lattice_angstrom": [[11.348, -0.307, -0.09], [-0.308, 11.655, -0.095], [-0.088, -0.098, 11.255]], "positions_angstrom": {"Na1": [5.57, 4.68, 9.68], "Na2": [7.85, 5.43, 4.3], "Na3": [7.6, 8.24, 2.28], "Na4": [-0.09, 1.99, 10.95], "Na5": [3.48, 1.35, 10.83], "Na6": [1.69, 10.52, 0.19], "Na7": [9.1, 1.71, 1.56], "Na8": [0.36, 10.14, 3.08], "Na9": [8.2, 6.5, 7.77], "Na10": [4.79, 6.48, 3.32], "Na11": [-0.23, 7.94, 10.41], "Na12": [2.74, 9.79, 8.53], "Na13": [10.66, 10.27, 9.08], "Na14": [9.07, 8.66, 5.22], "Na15": [9.98, 12.11, 6.57], "Na16": [3.97, 4.33, 1.19], "Na17": [3.36, 10.29, 3.01], "Na18": [3.92, 7.99, 0.26], "Na19": [5.5, 8.18, 5.78], "Na20": [11.99, -1.95, 6.08], "Na21": [8.83, 0.75, 9.14], "Na22": [7.77, 3.34, 7.32], "Na23": [0.62, 4.83, 0.83], "Na24": [2.15, 3.84, 6.48], "O25": [8.87, 10.54, 7.83], "O26": [5.19, 2.5, 3.84], "O27": [5.95, 4.71, 2.57], "O28": [5.07, 2.95, 10.97], "O29": [2.12, 0.04, 9.56], "O30": [11.23, 0.98, 8.73], "O31": [10.23, 2.76, 4.63], "O32": [2.82, 6.3, 1.59], "O33": [7.68, 3.18, 4.01], "O34": [9.6, 0.21, 11.15], "O35": [10.77, 9.63, 11.27], "O36": [0.53, 5.03, 5.19], "O37": [0.47, 8.76, 8.09], "O38": [9.96, 8.35, 2.97], "O39": [7.67, 4.93, 10.85], "O40": [6.2, 0.59, -0.07], "O41": [6.86, 2.37, 1.69], "O42": [3.74, 11.27, 6.67], "O43": [10.34, 5.89, 3.47], "O44": [4.27, 6.35, 7.23], "O45": [-0.06, 7.53, 5.83], "O46": [9.95, 3.51, 0.37], "O47": [5.67, 1.58, 6.33], "O48": [8.45, 1.64, 6.2], "O49": [7.66, 2.42, 10.42], "O50": [8.89, 6.55, 1.36], "O51": [5.57, 10.99, 4.85], "O52": [0.22, 7.05, 1.43], "O53": [3.15, 4.97, 9.19], "O54": [7.44, 8.53, 6.75], "O55": [10.67, 5.98, 8.05], "O56": [9.81, 10.95, 2.12], "O57": [1.48, 7.12, 3.74], "O58": [6.41, 4.94, 7.68], "O59": [5.51, 8.77, 3.42], "O60": [9.22, 4.86, 5.97], "O61": [10.12, 10.7, 4.75], "O62": [2.1, 8.89, 1.81], "O63": [3.61, 11.34, 0.9], "O64": [5.55, 9.67, 0.11], "O65": [6.26, 10.9, 7.41], "O66": [7.79, 10.04, 3.69], "O67": [1.98, 10.92, 4.68], "O68": [3.23, 7.68, 9.36], "O69": [6.99, 9.26, 9.25], "O70": [2.22, 2.58, 8.58], "O71": [5.92, 6.07, 5.24], "O72": [9.33, 3.9, 9.05], "O73": [8.18, 9.67, 0.47], "O74": [0.59, 4.52, 9.58], "O75": [4.49, 3.96, 6.04], "O76": [8.77, 0.87, 3.65], "O77": [5.86, 11.16, 2.28], "O78": [6.86, 7.49, -0.03], "O79": [1.77, 6.45, 7.46], "O80": [9.07, 7.01, 9.96], "O81": [11.11, 3.47, 7.12], "O82": [2.13, 3.28, 11.17], "O83": [3.22, 1.78, 5.42], "O84": [1.57, 0.5, 6.99], "Si85": [7.49, 9.78, 7.74], "Si86": [8.24, 6.57, -0.16], "Si87": [4.7, 2.49, 5.38], "Si88": [1.43, 1.08, 8.56], "Si89": [2.77, 0.26, 5.9], "Si90": [8.71, 2.09, 4.72], "Si91": [6.16, 10.21, 3.56], "Si92": [10.49, 3.98, 5.67], "Si93": [9.11, 11.03, 3.58], "Si94": [5.32, 11.6, 6.33], "Si95": [6.89, 9.0, 10.8], "Si96": [6.39, 3.26, 2.99], "Si97": [0.39, 7.32, 7.44], "Si98": [0.25, 6.5, 4.58], "Si99": [9.6, 10.57, 0.52], "Si100": [1.76, 7.37, 2.1], "Si101": [6.42, 2.2, 0.11], "Si102": [5.39, 5.33, 6.54], "Si103": [3.13, 6.45, 8.39], "Si104": [8.71, 3.69, 10.58], "Si105": [10.74, 4.39, 8.41], "Si106": [5.17, 11.13, 0.79], "Si107": [2.08, 3.81, 9.68], "Ce108": [10.19, 6.98, 2.23]}}, "gap_in_hse06_ev": 5.13, "gap_in_r2scan_ev": 4.03, "levels": [{"charges": "+1/0", "above_valence_edge_in_hse06_ev": 0.72, "below_conduction_edge_in_hse06_ev": 4.4, "above_valence_edge_in_r2scan_ev": -0.07, "notes_on_hse06": ["Here the spin changes on the atoms beside the Ce, and hardly on the Ce itself."]}, {"charges": "0/−1", "above_valence_edge_in_hse06_ev": 3.13, "below_conduction_edge_in_hse06_ev": 1.99, "above_valence_edge_in_r2scan_ev": 2.74}], "vertical_levels": [{"from_charge": "+1", "to_charge": "0", "above_valence_edge_in_hse06_ev": 2.95, "below_conduction_edge_in_hse06_ev": 2.18}, {"from_charge": "0", "to_charge": "−1", "above_valence_edge_in_hse06_ev": 4.68, "below_conduction_edge_in_hse06_ev": 0.45}, {"from_charge": "−1", "to_charge": "0", "above_valence_edge_in_hse06_ev": 1.67, "below_conduction_edge_in_hse06_ev": 3.46}], "states_in_hse06": [{"charge": "+1", "unpaired_electrons": 1, "carriers": "on or beside the defect", "lowest_of_the_charges_tried_at_fermi_levels": "below 0.72 eV", "formation_energy_in_r2scan_ev": -1.68, "correction_included_in_hse06_ev": 0.41, "bonds_of_the_added_Ce": "O at 2.23, O at 2.26, O at 2.26, O at 2.34, O at 2.46, O at 2.51, O at 2.53, O at 2.53 Å", "atoms_with_most_spin": [{"atom": "O38", "spin": 0.51, "from_the_added_atom_angstrom": 2.5, "bonds": "Si at 1.79, Na at 2.39, Na at 2.42, Ce at 2.46, Na at 2.49 Å"}, {"atom": "O61", "spin": 0.47, "from_the_added_atom_angstrom": 4.2, "bonds": "Si at 1.65, Na at 2.30, Na at 2.32, Na at 2.38, Na at 2.41 Å"}], "other_minima": [{"uncorrected_energy_over_this_in_hse06_ev": 0.2, "unpaired_electrons": 1}, {"uncorrected_energy_over_this_in_hse06_ev": 0.25, "unpaired_electrons": 1, "carriers": "some trapped elsewhere in the film"}], "unpaired_electrons_tried_in_either_method": [1], "starts": {"HSE06": 3, "r²SCAN": 15}, "largest_force_ev_per_angstrom": 0.015, "relaxed_positions_of_atoms_that_moved_over_0.15_angstrom": {"Na2": [8.42, 5.16, 3.47], "Na3": [7.53, 7.82, 4.38], "Na7": [8.88, 1.59, 1.53], "Na8": [0.17, 12.67, 3.94], "Na9": [8.13, 6.29, 6.99], "Na10": [5.09, 6.62, 3.3], "Na11": [0.18, 7.57, 10.17], "Na13": [10.82, 10.18, 8.99], "Na14": [9.8, 9.01, 6.35], "Na15": [9.92, 12.11, 6.72], "Na16": [4.08, 4.55, 1.2], "Na17": [3.21, 10.23, 3.01], "Na18": [4.26, 7.88, -0.08], "Na19": [5.27, 8.34, 6.04], "Na20": [12.42, -2.47, 4.65], "Na21": [8.91, 0.63, 9.44], "Na22": [7.65, 3.11, 7.07], "Na23": [0.36, 4.79, 1.04], "O27": [6.21, 4.65, 2.67], "O31": [10.34, 2.39, 4.71], "O32": [3.49, 6.94, 1.69], "O33": [7.92, 2.78, 3.71], "O34": [9.98, 0.19, 11.39], "O35": [10.79, 9.34, 11.2], "O36": [0.47, 4.75, 5.08], "O37": [0.37, 8.64, 7.88], "O38": [9.8, 8.77, 3.97], "O39": [7.7, 4.98, 11.11], "O40": [6.03, 0.59, -0.18], "O41": [6.65, 2.25, 1.63], "O42": [3.79, 11.36, 6.52], "O43": [10.6, 6.09, 3.26], "O44": [4.34, 6.4, 7.39], "O45": [0.27, 7.3, 5.63], "O46": [9.86, 3.41, 0.46], "O47": [5.65, 1.77, 6.48], "O48": [8.34, 1.3, 5.97], "O50": [8.28, 6.94, 1.95], "O51": [5.67, 11.46, 4.68], "O52": [0.85, 6.9, 1.1], "O53": [3.13, 5.05, 9.34], "O54": [7.56, 8.61, 6.57], "O55": [10.59, 5.95, 7.88], "O56": [9.8, 10.2, 2.05], "O57": [1.85, 6.38, 3.61], "O59": [5.19, 9.02, 3.8], "O60": [9.14, 4.66, 5.62], "O61": [10.26, 10.66, 4.82], "O62": [1.45, 8.77, 2.59], "O63": [3.57, 11.15, 0.88], "O64": [5.59, 9.66, -0.04], "O65": [6.26, 10.91, 7.24], "O66": [7.63, 9.96, 3.74], "O67": [1.95, 11.37, 4.55], "O68": [3.03, 7.77, 9.3], "O69": [6.8, 9.16, 9.01], "O70": [2.19, 2.65, 8.74], "O71": [6.03, 6.32, 5.38], "O72": [9.26, 4.0, 9.15], "O73": [8.24, 9.79, 0.0], "O75": [4.5, 4.16, 5.98], "O76": [9.2, 0.47, 3.48], "O77": [5.9, 11.07, 2.14], "O78": [6.95, 7.48, -0.32], "O79": [1.77, 6.28, 7.47], "O80": [9.57, 6.84, 11.14], "O81": [10.91, 3.41, 7.14], "O82": [2.03, 3.43, 11.31], "O83": [3.23, 2.01, 5.52], "O84": [1.64, 0.66, 7.04], "Si86": [8.16, 6.6, 0.37], "Si87": [4.72, 2.66, 5.45], "Si89": [2.8, 0.46, 5.91], "Si90": [8.82, 1.67, 4.53], "Si92": [10.43, 3.78, 5.6], "Si93": [9.19, 10.41, 3.6], "Si94": [5.39, 11.78, 6.22], "Si95": [6.89, 8.99, 10.59], "Si97": [0.44, 7.19, 7.26], "Si98": [0.45, 6.22, 4.39], "Si99": [9.69, 10.43, 0.43], "Si100": [2.03, 7.28, 2.19], "Si107": [2.03, 3.91, 9.8], "Ce108": [10.46, 7.78, 1.82]}}, {"charge": "0", "unpaired_electrons": 0, "lowest_of_the_charges_tried_at_fermi_levels": "above 0.72 eV and below 3.13 eV", "formation_energy_in_r2scan_ev": -1.75, "bonds_of_the_added_Ce": "O at 2.07, O at 2.22, O at 2.25, O at 2.26, O at 2.37, O at 2.60, O at 2.95, O at 2.97 Å", "other_minima": [{"uncorrected_energy_over_this_in_hse06_ev": 0.15, "unpaired_electrons": 0}], "unpaired_electrons_tried_in_either_method": [0], "starts": {"HSE06": 2, "r²SCAN": 11}, "largest_force_ev_per_angstrom": 0.026, "relaxed_positions_of_atoms_that_moved_over_0.15_angstrom": {"Na1": [5.53, 4.58, 9.44], "Na2": [8.01, 5.47, 3.84], "Na3": [5.8, 6.96, 2.72], "Na5": [3.35, 1.36, 11.08], "Na6": [1.79, 10.44, 0.3], "Na7": [8.81, 1.58, 1.3], "Na8": [0.74, 10.37, 3.27], "Na9": [8.02, 6.42, 7.25], "Na10": [3.79, 5.55, 3.84], "Na11": [0.16, 7.55, 10.32], "Na14": [9.16, 8.91, 5.52], "Na16": [3.97, 4.53, 0.92], "Na17": [3.56, 10.15, 3.15], "Na19": [5.4, 8.29, 5.72], "Na21": [8.89, 0.58, 9.2], "Na22": [7.75, 3.28, 7.07], "Na23": [-0.04, 4.77, 1.72], "Na24": [1.93, 3.98, 6.5], "O25": [9.06, 10.42, 7.64], "O27": [5.72, 4.65, 2.57], "O28": [4.97, 2.9, 10.76], "O29": [2.09, 0.05, 9.75], "O31": [10.22, 3.01, 4.44], "O32": [3.4, 6.56, 1.78], "O33": [7.69, 3.13, 3.74], "O34": [9.81, 0.06, 11.2], "O35": [10.8, 9.31, 11.33], "O36": [0.4, 5.34, 5.15], "O38": [11.02, 8.16, 3.6], "O41": [6.65, 2.38, 1.55], "O42": [4.02, 11.32, 6.68], "O43": [10.33, 5.92, 3.25], "O46": [9.78, 3.44, 0.36], "O47": [5.72, 1.79, 6.38], "O48": [8.5, 1.61, 5.88], "O50": [7.96, 6.72, 1.78], "O51": [5.87, 11.31, 4.79], "O52": [0.72, 6.91, 1.25], "O54": [7.3, 8.59, 6.83], "O56": [9.98, 10.53, 2.16], "O57": [1.69, 6.91, 3.72], "O58": [6.36, 4.87, 7.44], "O59": [5.53, 9.02, 3.58], "O60": [9.04, 5.0, 5.79], "O61": [10.34, 10.86, 4.73], "O62": [2.18, 8.95, 1.93], "O63": [3.76, 11.3, 1.06], "O65": [6.54, 11.17, 7.39], "O66": [7.99, 10.1, 3.8], "O67": [2.2, 10.83, 4.83], "O69": [7.19, 9.63, 9.3], "O71": [5.66, 6.18, 5.12], "O73": [8.31, 9.51, 0.48], "O74": [0.49, 4.46, 9.47], "O75": [4.32, 4.04, 5.87], "O76": [9.11, 0.93, 3.37], "O77": [6.2, 11.2, 2.19], "O78": [6.92, 7.49, -0.54], "O80": [9.44, 6.68, 11.05], "O81": [10.9, 3.61, 6.98], "O84": [1.8, 0.36, 7.16], "Si86": [8.0, 6.48, 0.19], "Si89": [2.96, 0.21, 6.02], "Si90": [8.82, 2.15, 4.45], "Si91": [6.38, 10.34, 3.57], "Si92": [10.39, 4.25, 5.5], "Si93": [9.31, 11.05, 3.57], "Si94": [5.56, 11.8, 6.3], "Si98": [0.14, 6.88, 4.36], "Si99": [9.71, 10.4, 0.53], "Si100": [2.04, 7.37, 2.14], "Si101": [6.3, 2.18, -0.04], "Si102": [5.26, 5.37, 6.43], "Ce108": [10.16, 7.6, 1.8]}}, {"charge": "−1", "unpaired_electrons": 1, "carriers": "on or beside the defect", "lowest_of_the_charges_tried_at_fermi_levels": "above 3.13 eV", "formation_energy_in_r2scan_ev": 0.99, "correction_included_in_hse06_ev": 0.11, "bonds_of_the_added_Ce": "O at 2.27, O at 2.32, O at 2.39, O at 2.41, O at 2.45, O at 2.73, O at 2.91, O at 2.92 Å", "atoms_with_most_spin": [{"atom": "Ce108", "spin": 1.0}], "other_minima": [{"uncorrected_energy_over_this_in_hse06_ev": 0.12, "unpaired_electrons": 1}], "unpaired_electrons_tried_in_either_method": [1], "starts": {"HSE06": 2, "r²SCAN": 12}, "largest_force_ev_per_angstrom": 0.051, "relaxed_positions_of_atoms_that_moved_over_0.15_angstrom": {"Na1": [5.51, 4.63, 9.47], "Na2": [7.96, 5.54, 3.91], "Na3": [5.72, 6.94, 2.68], "Na4": [-0.15, 2.2, 10.94], "Na5": [3.36, 1.34, 11.07], "Na7": [8.76, 1.63, 1.29], "Na8": [0.74, 10.4, 3.19], "Na9": [8.04, 6.44, 7.34], "Na10": [3.7, 5.6, 3.88], "Na11": [0.04, 7.56, 10.44], "Na14": [9.2, 8.92, 5.48], "Na15": [10.04, 12.26, 6.53], "Na16": [3.88, 4.54, 0.94], "Na17": [3.54, 10.08, 3.14], "Na20": [12.11, -2.08, 5.86], "Na22": [7.76, 3.32, 7.08], "Na23": [-0.31, 4.89, 1.96], "Na24": [1.89, 4.05, 6.5], "O25": [9.05, 10.47, 7.62], "O27": [5.58, 4.63, 2.59], "O28": [4.94, 2.94, 10.77], "O29": [2.13, 0.03, 9.71], "O31": [10.18, 3.1, 4.41], "O32": [3.35, 6.57, 1.82], "O33": [7.64, 3.19, 3.76], "O35": [10.77, 9.44, 11.27], "O36": [0.39, 5.4, 5.2], "O37": [0.53, 8.68, 8.34], "O38": [11.06, 8.29, 3.81], "O39": [7.45, 4.91, 10.81], "O41": [6.62, 2.41, 1.56], "O42": [4.0, 11.3, 6.66], "O43": [10.21, 6.03, 3.45], "O45": [-0.12, 7.64, 6.05], "O46": [9.72, 3.5, 0.4], "O47": [5.7, 1.78, 6.39], "O48": [8.5, 1.67, 5.88], "O50": [7.81, 6.67, 1.75], "O51": [5.87, 11.32, 4.79], "O52": [0.66, 6.86, 1.3], "O54": [7.32, 8.61, 6.82], "O55": [10.54, 6.02, 8.19], "O56": [9.96, 10.63, 2.13], "O57": [1.66, 6.96, 3.77], "O58": [6.33, 4.89, 7.46], "O59": [5.55, 9.03, 3.57], "O60": [9.0, 5.01, 5.88], "O61": [10.34, 10.99, 4.7], "O63": [3.73, 11.29, 1.08], "O65": [6.52, 11.18, 7.38], "O66": [8.0, 10.14, 3.78], "O67": [2.21, 10.86, 4.78], "O69": [7.19, 9.65, 9.29], "O71": [5.66, 6.18, 5.13], "O74": [0.5, 4.38, 9.46], "O75": [4.31, 4.05, 5.87], "O76": [9.06, 1.0, 3.37], "O77": [6.18, 11.22, 2.19], "O78": [6.86, 7.52, -0.57], "O79": [1.66, 6.36, 7.62], "O80": [9.35, 6.69, 10.98], "O81": [10.88, 3.61, 6.98], "O84": [1.77, 0.33, 7.14], "Si85": [7.58, 9.9, 7.71], "Si86": [7.94, 6.49, 0.16], "Si89": [2.94, 0.2, 6.0], "Si90": [8.79, 2.22, 4.45], "Si91": [6.39, 10.36, 3.56], "Si92": [10.37, 4.32, 5.51], "Si93": [9.29, 11.14, 3.55], "Si94": [5.54, 11.8, 6.29], "Si96": [6.21, 3.24, 2.92], "Si98": [0.1, 7.01, 4.43], "Si100": [1.96, 7.36, 2.15], "Si101": [6.27, 2.21, -0.03], "Si102": [5.25, 5.37, 6.43], "Si104": [8.56, 3.72, 10.55], "Ce108": [10.02, 7.72, 1.87]}}], "notes_on_the_results": {"warnings": ["HSE06 often shares a hole between two O in silica, as at five of our six sites of Al there, where spin resonance finds it on one."]}}